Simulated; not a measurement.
{"formula": "BaSrCu2Se2F2", "space_group": "P4mm", "property": "elastic stiffness", "method": {"name": "r²SCAN, from the stresses under small strains with the atoms relaxed, at 0 K", "program": "dft", "known_error": "In our tests of r²SCAN on semiconductors and insulators without moments, the bulk modulus was typically 6% from the measured one (167 crystals), and the shear modulus 4%, mostly too high (57)."}, "notes": ["The remaining notes are on the crystal's structure and ground state.", "r²SCAN puts Cu's and Ag's filled d levels too high, so such a compound's gap is typically 0.6 to 1.1 eV too narrow, and can close."], "caution": "Some of these results are doubtful; see the notes after them.", "structure": {"cell": {"a": 4.134, "c": 9.022}, "sites": [["Ba", "1a", 0, 0, 0], ["Sr", "1b", 0.5, 0.5, 0.3323], ["Cu", "2c", 0.5, 0, 0.659], ["Se", "1a", 0, 0, 0.501], ["Se", "1b", 0.5, 0.5, 0.8199], ["F", "2c", 0.5, 0, 0.1803]], "relaxed_in": "r²SCAN", "starting_structure": "a calculated one from the Open Quantum Materials Database"}, "values": {"bulk_modulus_GPa": null, "shear_modulus_GPa": null, "young_modulus_GPa": null, "poisson_ratio": null, "elastically_stable": null, "elastic_constants_GPa": null, "density_g_per_cm3": 5.9}, "ground_state": {"method": "r²SCAN", "program": "dft", "energy_above_hull_meV_per_atom": 6, "magnetic_order": "none"}, "notes_on_the_results": {"notes": ["Two cells with opposite strains lie on average 0.04 meV per atom lower than they would if their stress were linear in the strain, so the stresses give no reliable elastic constants. That happens where the structure is a shallow saddle at 0 K, so that a small strain of either sign tips its atoms off their places.", "A linear fit to the stresses all the same gives, in GPa, C₁₁ = 120, C₁₂ = 28.6, C₁₃ = 48.0, C₃₃ = 81.4, C₄₄ = 20.4, C₆₆ = 21.2 (atoms relaxed under strains of about 1%, x along a and y in the plane of a and b). Hill's mean of those gives a bulk modulus of 63.0 GPa and a shear modulus of 24.2 GPa. These numbers may be far off, and don't count as results."]}, "run_times": {"this_property": ["r²SCAN relaxation in a fixed cell for the elastic constants, 2 runs (8 atoms, 128 k-points): 18 s (5 steps) and 29 s (6 steps) on 16 vCPUs (AMD EPYC).", "r²SCAN relaxation in a fixed cell for the elastic constants, 3 runs (8 atoms, 128 k-points): from 14 s (1 step) to 39 s (4 steps) on 4 vCPUs (AMD EPYC), summing to 86 s.", "Together these used 18 vCPU-minutes."]}}